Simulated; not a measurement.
{"formula": "Mg6Pt2Sn", "space_group": "Immm", "property": "Bader charges", "method": {"name": "r²SCAN, with Bader's analysis of the density", "program": "our DFT code", "known_error": "In our tests on over 100 crystals, our DFT code's and VASP's mean charges of an element differed by 0.01 e in the median, and by about 0.3 e at most, in perchlorates, where our DFT code's match a calculation with all the electrons."}, "notes": ["Sites are numbered by element in the order of the structure's list, and are given only where an element's atoms differ by 0.05 e or more.", "A Bader charge is not an oxidation state: in a salt it's usually smaller, and in an alloy it also counts how the atoms share the space.", "Our own script averages the atoms' charges, and gives any maximum of the density on a bond between two like atoms of a non-metal or metalloid to those atoms.", "Electrons between the atoms, as in an electride, count as an atom's unless the density has a maximum there.", "The values leave out spin–orbit coupling."], "values": {"mean_charges_e": {"Mg": 1.46, "Pt": -3.25, "Sn": -2.27}, "charges_of_unlike_sites_e": {"Mg1": 1.42, "Mg2": 1.45, "Mg3": 1.52, "Pt1": -3.11, "Pt2": -3.4, "Sn1": -3.4, "Sn2": -1.14}, "mean_basin_volumes_Å3": {"Mg": 8.1, "Pt": 43.4, "Sn": 49.4}}, "structure": {"cell": {"a": 8.63, "b": 8.504, "c": 10.08}, "sites": [["Mg", "8l", 0, 0.2899, 0.2484], ["Mg", "8m", 0.1849, 0, 0.1557], ["Mg", "8n", 0.3006, 0.3139, 0], ["Pt", "4g", 0, 0.1844, 0], ["Pt", "4i", 0, 0, 0.3614], ["Sn", "2b", 0, 0.5, 0.5], ["Sn", "2d", 0.5, 0, 0.5]], "relaxed_in": "r²SCAN", "starting_structure": "a calculated one from the Alexandria database"}, "ground_state": {"method": "r²SCAN", "program": "our DFT code", "energy_above_hull_meV_per_atom": 75, "magnetic_order": "none"}, "run_times": {"this_property": ["Our DFT code, r²SCAN single point with Bader charges (18 atoms, 256 k-points): 37 s on 16 vCPUs (Intel Xeon)."]}}